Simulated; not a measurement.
{"formula": "Gd(OH)Se", "space_group": "P2_1/m", "property": "effective masses", "method": {"name": "r²SCAN without spin–orbit coupling or phonons, as the bare bands' conductivity masses, averaged over each edge's carriers at 300 K", "program": "The DFT code and BoltzTraP2 26.3.1"}, "notes": ["A carrier's mass is the harmonic mean over directions.", "The distance to the next band is the least at one k-point, among the states within 0.1 eV of the edge.", "The masses are averaged over magnetic domains.", "Spin–orbit coupling on its heavy atoms can change the masses markedly.", "The moments are held in their order, which a real crystal may have lost at 300 K. Another order, even of nearly the same energy, can halve or double a heavy mass.", "The remaining notes are on the crystal's structure and ground state.", "The gap in r²SCAN is typically 20 to 30% too narrow, by our tests.", "r²SCAN can choose the wrong magnetic order, or give one to a crystal that really has none."], "caution": "Some of these results are doubtful; see the notes after them.", "values": {"electron_mass_mₑ": 4.9, "electron_masses_by_direction_mₑ": {"at 10° from a": 3.8, "along b": 4.3, "at 10° from the normal to the ab plane": 8.5}, "electron_density_of_states_mass_mₑ": 6.0, "effective_density_of_conduction_states_at_300_K_per_cm3": 3.7e+20, "distance_to_the_next_conduction_band_of_its_spin_eV": 0.0, "hole_mass_mₑ": 0.93, "hole_masses_by_direction_mₑ": {"along b": 0.43, "along a": 1.2, "normal to the ab plane": 20}, "hole_density_of_states_mass_mₑ": 2.0, "effective_density_of_valence_states_at_300_K_per_cm3": 7.1e+19, "distance_to_the_next_valence_band_of_its_spin_eV": 0.19}, "structure": {"cell": {"a": 5.757, "b": 4.063, "c": 6.519, "beta": 114.31}, "sites": [["Gd", "2e", 0.1478, 0.25, 0.2808], ["O", "2e", 0.8297, 0.25, 0.9055], ["H", "2e", 0.6567, 0.25, 0.8959], ["Se", "2e", 0.6862, 0.25, 0.3539]], "relaxed_in": "r²SCAN", "starting_structure": "a calculated one, made by putting other elements into a structure from the Materials Project or the Crystallography Open Database and relaxing it with the learned potential PET-OMat"}, "ground_state": {"method": "r²SCAN", "program": "dft", "energy_above_hull_meV_per_atom": 0, "magnetic_order": "antiferromagnetic"}, "notes_on_the_results": {"notes": ["The magnetic cell is twice as large as the crystal's primitive cell. That folds the bands, so the next band can be the same one, brought from another wavevector."], "on_the_method": {"known_error": "We have no test on magnets or on bands as narrow as its electrons', whose masses depend strongly on the functional, and whose real carriers often hop as small polarons."}}, "run_times": {"this_property": ["r²SCAN single point with band energies, 6 runs (16 atoms, 144 k-points, spin-polarised): from 20 s (bands at 1 k-point) to 2.0 min (bands at 320 k-points) on 16 vCPUs (Intel Xeon), summing to 6.9 min.", "BoltzTraP2, band interpolation and Boltzmann transport (16 atoms, 34 bands, 602 irreducible k-points): 17 s on 4 vCPUs (Intel Xeon).", "Together these used 1.9 vCPU-hours."]}}